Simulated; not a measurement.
{"formula": "Zn2SiO4", "space_group": "I-42m", "property": "surface energy and band edges", "of": {"face": "(3 0 1)", "termination": "O (out of ZnO), with half a plane of O at 0.38 Å, Zn (out of ZnO) at 0.73 Å and Si at 1.11 Å beneath it as cut"}, "method": {"name": "r²SCAN on a slab, with HSE06 for the band edges that are marked so", "program": "dft", "known_error": "In our tests on ten faces, ionisation energies were on average 0.4 eV off in HSE06 and 0.8 in r²SCAN, and up to 1.1 and 1.7 too low (MgO), and seven faces' affinities 0.3 and 0.4 eV off on average, and up to 0.9 and 1.2; the surface energy is untested."}, "notes": ["The band edges are the crystal's own, and leave out the face's states in the gap.", "The cut isn't flat, but goes round some atoms.", "The cut breaks 10.8 Zn–O (1.97 Å) bonds per nm², for the two new faces together.", "The slab is bare and stoichiometric. A learned potential (PET-OMat) chose its cut and starting positions, from which r²SCAN relaxed it, with its middle held. A reconstruction may have been missed.", "The remaining notes are on the crystal's structure and ground state.", "The gap in r²SCAN is typically 20 to 30% too narrow, by our tests."], "caution": "The crystal's structure or ground state is in some doubt; see the notes after the results.", "values": {"surface_energy_J_per_m2": 0.97, "ionisation_energy_eV": 8.41, "electron_affinity_eV": 5.13, "ionisation_energy_hse06_eV": 9.35, "electron_affinity_hse06_eV": 4.73, "gap_at_face_eV": 2.59, "filled_surface_states_above_valence_top_eV": 0.7, "tensile_surface_stress_averaged_over_directions_N_per_m": -0.9, "outer_atoms_move_out_from_slab_middle_A": {"O": 0.03}}, "structure": {"cell": {"a": 4.727, "c": 7.692}, "sites": [["Zn", "4d", 0, 0.5, 0.25], ["Si", "2a", 0, 0, 0], ["O", "8i", 0.2, 0.2, 0.1215]], "relaxed_in": "r²SCAN", "starting_structure": "a calculated one from the Alexandria database", "slab": {"atoms": 77, "thickness_A": 17.0, "surface_cell": {"a": 4.73, "b": 12.01, "gamma": 101.3}}}, "ground_state": {"method": "r²SCAN", "program": "dft", "energy_above_hull_meV_per_atom": 30, "magnetic_order": "none"}, "notes_on_the_results": {"notes": ["The remaining notes are on the crystal's structure and ground state.", "The crystal lies 30 meV per atom above another structure of this formula, a measured one (COD 9007627) in space group R-3."]}, "run_times": {"this_property": ["The learned potential PET-OMat, first guess at the structure, which DFT may not use (7 atoms): 7 s on 4 vCPUs (Intel Xeon).", "The learned potential PET-OMat, screening and relaxations of candidate slabs, 3 runs (at most 128 atoms): from 64 s (1 face) to 8.7 min (13 faces) on 16 vCPUs, summing to 12 min.", "r²SCAN relaxation in a fixed cell, 6 runs (cell with vacuum): from 11 s (28 atoms, 16 k-points, 5 steps) to 50 s (49 atoms, 8 k-points, 5 steps) on 16 vCPUs, summing to 2.5 min.", "r²SCAN single point, 8 runs: from 17 s (7 atoms, 160 k-points) to 57 s (35 atoms, 15 k-points, cell with vacuum) on 4 vCPUs (Intel Xeon), summing to 4.5 min.", "r²SCAN single point, 4 runs (cell with vacuum): from 30 s (42 atoms, 25 k-points) to 54 s (49 atoms, 10 k-points) on 16 vCPUs, summing to 2.5 min.", "r²SCAN single point with band energies, 3 runs (cell with vacuum): from 21 s (42 atoms, 25 k-points, bands at 24 k-points) to 57 s (77 atoms, 10 k-points, bands at 18 k-points) on 16 vCPUs (AMD EPYC), summing to 1.8 min.", "r²SCAN single point with band energies (7 atoms, 75 k-points, bands at 1 k-point): 8 s on 4 vCPUs (Intel Xeon).", "HSE06 single point with band energies (7 atoms, 75 k-points, bands at 1 k-point): 12 s on 16 vCPUs (Intel Xeon).", "HSE06 single point, 3 runs (cell with vacuum): from 19 s (28 atoms, 9 k-points) to 88 s (35 atoms, 6 k-points) on 16 vCPUs, summing to 2.5 min.", "Together these used 5.9 vCPU-hours.", "These runs were for 3 cuts of its faces together."]}}